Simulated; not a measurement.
{"formula": "Ba2CaMg2", "space_group": "P2_1/m", "property": "magnetic ground state among collinear orders", "method": {"name": "r²SCAN", "program": "dft", "known_error": "On metals with no moment on V to Ni or in an f shell in our tests, it told rightly whether a magnet has a net moment or is an antiferromagnet in 4 of 7, gave moments to 7 of 18 that have no magnetic order, and made weak magnets' moments several times too large. Its competing phases and elements may have used any of our builds. Put on one zero, their energies agreed within 0.13 meV per atom in nine of ten, but about one magnetic run in fifty ended in another state."}, "notes": ["The moments are spins alone, and a site's is that within a sphere whose radius is about 0.4 of its atom's shortest bond.", "A label such as Ba2 counts that element's sites, in the structure's order.", "The polarisation is averaged over about 0.1 eV."], "caution": "Some of these results are doubtful; see the notes after them.", "values": {"magnetic_order": "ferromagnetic", "kind_of_order_is_decided_in_this_method": true, "net_moment_μB_per_formula_unit": 0.21, "magnetisation_T": 0.011, "site_moments_μB": {"Ba2": 0.05, "Ca": 0.04}, "spin_polarisation_at_fermi_level_percent": 23, "list_of_orders": [{"order": "parallel spins", "energy_meV_per_magnetic_atom": 0}, {"order": "no moments", "energy_meV_per_magnetic_atom": 12.3}]}, "structure": {"cell": {"a": 7.833, "b": 5.914, "c": 9.777, "beta": 108.65}, "sites": [["Ba", "2e", 0.113, 0.25, 0.3984], ["Ba", "2e", 0.14, 0.25, 0.9245], ["Ca", "2e", 0.562, 0.25, 0.7669], ["Mg", "2e", 0.5975, 0.25, 0.4328], ["Mg", "2e", 0.6156, 0.25, 0.1247]], "relaxed_in": "r²SCAN", "starting_structure": "a calculated one from the Alexandria database"}, "ground_state": {"method": "r²SCAN", "program": "dft", "energy_above_hull_meV_per_atom": 64}, "notes_on_the_results": {"notes": ["By their coarse meshes of k-points, the list's energies can be several meV off.", "DFT often gives a metal weak moments that the real one lacks, so this one's may not be real.", "This is the lowest state found from seven collinear starts. The list's distances and energies, per magnetic atom, are from rougher runs with fewer k-points, on the structure relaxed from parallel spins. With the two compared states relaxed and with the full k-points, the best other state lies 10.8 meV per magnetic atom higher. The atoms that count as magnetic here are half of the Ba, all of the Ca and all of the Mg."]}}